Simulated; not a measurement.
{"material": "amorphous In₇₃Si₂₇ oxide", "nominal_atomic_percent": {"In": 27.7, "O": 62.05, "Si": 10.25}, "how_its_cells_were_made": "The learned potential PET-MAD-S 1.6 cooled 6 melts of about 101 atoms (starting temperature 3400 to 4100 K) at 76 to 91 K/ps, with its pressure corrected to DFT's, to 45% of their starting temperature, and then to 300 K in a few ps. VASP, in r²SCAN+rVV10 without spin, then relaxed each glass's atoms and volume at 0 K. Springs kept the hot anions from pairing. So fast a quench leaves more disorder than a real glass has, and the composition may really crystallise or unmix.", "cell": "Number 2 of 6. One cell's values scatter about the glass's.", "atoms_in_the_cell": {"In": 28, "O": 62, "Si": 10}, "structure": {"method": "A learned potential's quench, last relaxed in r²SCAN+rVV10 by our DFT code.", "cubic_cell_side_angstrom": 10.934, "positions_angstrom": {"In": [[2.9, 6.0, 9.79], [3.71, 8.56, 4.25], [5.15, 8.0, 7.84], [1.95, 8.86, 7.8], [7.14, 9.54, 2.76], [9.62, 3.35, 9.62], [9.85, 1.12, 1.87], [3.13, 4.78, 6.69], [6.01, 4.54, 0.87], [6.23, 5.74, 5.53], [1.48, 1.07, 10.07], [6.56, 2.87, 3.53], [4.06, 0.83, 7.28], [9.13, 8.29, 5.98], [2.15, 9.96, 1.45], [8.2, 7.22, 0.64], [7.74, 5.66, 8.55], [1.0, 6.83, 4.88], [4.84, 10.21, 10.32], [7.02, 2.34, 7.08], [3.92, 2.18, 1.66], [0.8, 6.5, 1.64], [0.99, 10.54, 4.86], [10.92, 8.42, 10.33], [3.47, 5.42, 3.34], [10.04, 0.33, 7.79], [8.88, 5.29, 3.87], [0.71, 3.54, 4.04]], "O": [[7.94, 6.72, 5.02], [9.73, 3.74, 5.04], [4.62, 6.25, 0.4], [3.83, 4.47, 8.68], [2.25, 7.14, 3.23], [8.21, 10.51, 8.26], [10.79, 5.64, 3.35], [4.8, 1.64, 3.73], [0.4, 8.66, 1.73], [3.01, 1.9, 8.88], [10.9, 2.94, 2.15], [7.84, 3.54, 8.56], [8.5, 1.84, 3.72], [6.02, 6.1, 7.56], [8.8, 8.37, 2.41], [8.2, 7.88, 7.86], [0.49, 0.19, 0.75], [10.47, 6.5, 6.31], [10.11, 6.69, 0.36], [3.97, 8.83, 0.81], [6.3, 8.86, 9.33], [7.89, 0.12, 1.61], [9.79, 5.33, 8.59], [8.79, 8.85, 10.28], [10.28, 10.55, 3.26], [3.79, 2.89, 5.95], [3.89, 9.98, 8.38], [6.39, 0.59, 10.38], [10.83, 1.83, 8.87], [3.3, 7.25, 8.19], [1.81, 7.29, 10.88], [2.12, 2.52, 0.57], [0.33, 7.58, 8.44], [2.44, 2.4, 3.54], [10.54, 8.31, 4.31], [7.36, 5.59, 10.62], [4.66, 3.23, 10.74], [3.46, 0.4, 0.5], [4.7, 4.04, 2.49], [5.94, 0.46, 6.24], [6.37, 2.29, 1.48], [0.06, 1.58, 4.92], [2.44, 10.05, 3.44], [8.69, 2.02, 0.19], [0.21, 4.15, 10.74], [8.84, 1.57, 6.43], [7.32, 4.74, 2.66], [4.79, 7.22, 2.9], [2.9, 0.59, 5.55], [4.24, 5.97, 5.3], [1.94, 4.9, 4.96], [10.72, 9.86, 6.48], [6.75, 3.69, 5.46], [1.91, 4.73, 1.8], [5.33, 2.27, 8.25], [5.26, 8.78, 5.96], [2.15, 8.53, 5.75], [5.46, 9.99, 3.84], [7.7, 9.65, 5.02], [1.42, 5.26, 7.88], [0.95, 10.07, 9.2], [6.42, 8.19, 1.21]], "Si": [[7.28, 1.26, 0.58], [6.15, 10.04, 5.36], [1.02, 3.57, 1.05], [0.05, 6.1, 7.82], [3.49, 1.9, 4.68], [9.44, 2.12, 5.02], [7.9, 9.11, 8.94], [10.22, 8.99, 2.88], [4.89, 7.58, 1.31], [4.23, 2.97, 9.22]]}}, "density": {"method": "The volume that VASP's r²SCAN+rVV10 gave after the learned potential's quench.", "known_error": "It was 4% from the measured density (root mean square) in 45 oxide glasses and dense films.", "g_per_cm3": 5.7}, "thermal_conductivity": {"method": "Calculated by the harmonic theory of Allen and Feldman, in r²SCAN+rVV10 without spin, by our plane-wave PAW DFT code. That relaxed the cell's atoms again at its volume, to 0.003 eV/Å, and found its force constants by perturbation theory, at 500 eV and Γ. They were interpolated to 4×4×4 wavevectors, with the long-ranged forces of the Born charges. A mode's diffusivity sums its couplings to the others by the heat flux, and we gave that sum's delta function a Gaussian's standard deviation of 1.1 meV, which is four spacings of the lower half of the modes. The modes have Bose–Einstein statistics, and the structure is frozen at every temperature. Anharmonicity, the long free paths of sound waves, any electrons' heat and a film's interfaces are left out.", "known_error": "It usually reads low, and it failed its check on films. For about 55 bulk oxide glasses at room temperature, it gave a median 0.8 of the measured value, and 0.65 to 1.1 for eight in ten. About a quarter of those were measured as diffusivities, which we multiplied by our own heat capacities. For 19 oxide and nitride films the median was 0.8 too, but that range was 0.5 to 1.6, and it predicted the changes between one laboratory's films no better than assuming none. In–Zn and In–Ga–Zn oxides read 0.45 to 0.75, and no oxide of Hf or Zr could be checked. Other temperatures are nearly unchecked, and the cold values can be much lower still, as Si₃N₄'s was at 100 K.", "at_300_k_w_per_m_k": 0.644, "along_x_y_and_z_at_300_k_w_per_m_k": [0.687, 0.576, 0.668], "by_temperature_w_per_m_k": {"100 K": 0.386, "150 K": 0.493, "200 K": 0.562, "250 K": 0.61, "300 K": 0.644, "400 K": 0.687, "500 K": 0.712, "600 K": 0.727}}, "dielectric_response": {"method": "Perturbation theory in r²SCAN+rVV10 by our DFT code, on a shifted 2×2×2 mesh, with the ions' part from the harmonic modes at Γ. One soft mode can dominate that part in a cell.", "known_error": "These weren't themselves checked against measurements. In 356 oxide cells both constants were a median 2% above those of a method in VASP, whose static constant erred by about 25% against measured oxides. That one was 1.6 to 1.8 times too high for five of nine films with much La or Zr, and only 0.4 to 0.6 of the four highest measured constants, those of Nb₂O₅, SrTa₂O₆, LaLuO₃ and a bismuth borate.", "electronic_dielectric_constant": 3.74, "static_dielectric_constant": 13.1, "mean_born_charges_e": {"In": 3.25, "O": -1.98, "Si": 3.19}}, "run_times": ["r²SCAN+rVV10 relaxation, perturbation theory with a field and Allen–Feldman sums in our DFT code (100 atoms): 598 s on 16 vCPUs (AMD EPYC)."]}